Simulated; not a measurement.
{"formula": "BaRh2Sn", "space_group": "R-3m", "property": "relaxed structure and formation energy", "method": {"name": "r²SCAN", "program": "dft", "known_error": "On alloys and other crystals with few anions or none in our tests, it missed measured formation enthalpies by 0.05 eV per atom and volumes by 1.5% on average. Its competing phases and elements may have used any of our builds. Put on one zero, their energies agreed within 0.13 meV per atom in nine of ten, but about one magnetic run in fifty ended in another state."}, "notes": ["A learned potential took the relaxation's first steps, and DFT finished it. No distortion of lower symmetry was looked for, except any that an order of spins or orbitals brings, so the crystal may be unstable against one.", "The values with spin–orbit coupling rest on a further run, with no atom moved. All the others leave it out.", "In our tests the cohesive energies of 22 transition metals missed by 0.4 eV per atom on average, and a compound carries its elements' errors in proportion.", "The states at the Fermi level are averaged over about 0.1 eV.", "The formation energy is relative to bcc Ba, fcc Rh and grey Sn.", "Our list of phases has no other structure of this formula, so none was compared.", "r²SCAN puts grey tin, the reference for Sn, about 0.1 eV per atom too far below white tin, the metal (against the real difference in Mehl et al., arXiv:2010.07168). So a metal's formation energy can be about 0.1 eV too high for each Sn atom, as our fit to measured intermetallics also finds, with a wide scatter. That changes its energy above the hull only where elemental Sn is a competing phase."], "values": {"formation_energy_eV_per_atom": -0.494, "energy_above_hull_meV_per_atom": 18, "cohesive_energy_eV_per_atom": 4.54, "band_gap_eV": 0.0, "states_at_fermi_level_per_eV_per_atom": 0.7, "unenhanced_sommerfeld_coefficient_mJ_per_K2_per_mol_of_atoms": 1.64, "density_g_per_cm3": 7.57, "volume_Å3_per_atom": 25.33, "magnetic_order": "none", "formation_energy_with_spin_orbit_eV_per_atom": -0.493, "band_gap_with_spin_orbit_eV": 0.0, "states_at_fermi_level_with_spin_orbit_per_eV_per_atom": 0.71, "dimensions_of_bonding": 3, "is_polar": false, "nearest_neighbours_Å": {"Rh–Sn": 2.67, "Ba–Rh": 3.15}, "neighbours": {"Ba": "8 Rh (2 at 3.15 and 6 at 3.59 Å, the nearest two 180° apart) and 6 Sn at 3.85 Å", "Rh": "3 Sn at 2.67 Å, 3 Rh at 2.74 Å and 4 Ba (1 at 3.15 and 3 at 3.59 Å)", "Sn": "6 Rh at 2.67 Å and 6 Ba at 3.85 Å [distorted icosahedron]"}, "lowest_mixture_of_other_formulas": [{"formula": "BaRh3Sn2", "space_group": "P6/mmm", "share_of_atoms": 0.5, "formation_energy_eV_per_atom": -0.59, "structure_is_from": "Alexandria"}, {"formula": "BaRh2", "space_group": "P4_332", "share_of_atoms": 0.25, "formation_energy_eV_per_atom": -0.195, "structure_is_from": "our own calculations"}, {"formula": "BaRhSn", "space_group": "P2_1/c", "share_of_atoms": 0.25, "formation_energy_eV_per_atom": -0.675, "structure_is_from": "OQMD"}], "energy_above_that_mixture_meV_per_atom": 18}, "structure": {"cell": {"a": 4.575, "c": 16.768}, "sites": [["Ba", "3a", 0, 0, 0], ["Rh", "6c", 0, 0, 0.188], ["Sn", "3b", 0, 0, 0.5]], "relaxed_in": "r²SCAN", "before_relaxation": {"source": "a calculated one from the Alexandria database", "space_group": "R-3m", "cell": {"a": 4.589, "c": 16.868}, "sites": [["Ba", "3a", 0, 0, 0], ["Rh", "6c", 0, 0, 0.1926], ["Sn", "3b", 0, 0, 0.5]]}}, "notes_on_the_results": {"notes": ["The hull is built from a list of measured and predicted phases of these elements, in the same method. Most of those were relaxed by a learned potential and then loosely by DFT, which in a few left the potential's cell as it was. Where a further search of such a phase's structure and magnetic order ended lower and lowers the hull, that result counts.", "The relaxed crystal is itself among the listed phases, one from Alexandria.", "No lower state came from starting with parallel or opposed spins."]}, "run_times": {"relaxation_and_ground_state": ["The learned potential PET-MAD, first guess at the structure, which DFT may not use (4 atoms): 8 s on 4 vCPUs (Intel Xeon).", "r²SCAN single point, 9 runs: from 6 s (4 atoms, 320 k-points, light settings) to 14 s (8 atoms, 200 k-points, spin-polarised, light settings) on 4 vCPUs (AMD EPYC), summing to 87 s.", "r²SCAN single point, 2 runs (8 atoms, 200 k-points, spin-polarised, light settings): 10 s each on 16 vCPUs (AMD EPYC).", "r²SCAN relaxation (4 atoms, 448 k-points, 5 steps): 15 s on 4 vCPUs (AMD EPYC).", "r²SCAN relaxation (4 atoms, 2,560 k-points, 6 steps): 12 s on 16 vCPUs (AMD EPYC).", "r²SCAN single point with band energies (4 atoms, 500 k-points, bands at 208 k-points): 10 s on 4 vCPUs (AMD EPYC).", "r²SCAN single point with density of states (4 atoms, 1,600 k-points): 23 s on 4 vCPUs (AMD EPYC).", "r²SCAN+SOC single point with density of states (4 atoms, 1,600 k-points): 23 s on 16 vCPUs (AMD EPYC).", "Together these used 24 vCPU-minutes."]}}